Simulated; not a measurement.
{"formula": "ZnTe", "space_group": "F-43m", "property": "the optical frequencies, with the atoms that move in each", "method": {"name": "lattice dynamics at Γ, starting from the crystal as relaxed in r²SCAN+D4", "program": "our DFT code", "run_in": "r²SCAN+D4", "as_run": ["Our DFT code calculated the vibrations at Γ from displacements in r²SCAN+D4, for the relaxed crystal."], "in_general": "The harmonic frequencies at the zone centre of the primitive cell are calculated in the ground state's own method and magnetic order, for a metal or an insulator. They leave out the longitudinal shift, anharmonicity and the rest of the zone, so they can't show that a crystal is stable. Against 15 or more crystals' measurements, r²SCAN's and HSE06's highest frequency was typically 2 or 3% off, more if soft. Our DFT code gives the force constants, or VASP the forces on displaced atoms, from which our own scripts take them. The scripts impose the crystal's symmetry and the acoustic sum rule, and find the modes."}, "notes": ["Our DFT code calculated the vibrations at Γ from displacements in r²SCAN+D4, for the relaxed crystal."], "values": {"lowest_optical_vibration_at_Γ_in_cm⁻¹": 180, "highest_vibration_at_Γ_without_the_longitudinal_shift_in_cm⁻¹": 180}, "structure": {"cell": {"a": 6.089}, "sites": [["Zn", "4a", 0, 0, 0], ["Te", "4c", 0.25, 0.25, 0.25]], "relaxed_in": "r²SCAN+D4", "starting_structure": "a measured one from the Crystallography Open Database"}, "notes_on_the_results": {"notes": ["Optical vibrations at Γ in cm⁻¹: 180 (×3). Its kinetic energy is 66% Zn and 34% Te. In a polar crystal these are the transverse frequencies.", "Each element's frequency in cm⁻¹, if one of its atoms moved in every primitive cell, all in step, with the other atoms held, as a root mean square over sites and directions: Zn 146 and Te 105. The root mean square of all the frequencies at Γ, with the three acoustic ones as zero, is 127 cm⁻¹."]}, "run_times": {"this_calculation": ["Our DFT code, r²SCAN+D4 finite-difference Γ-point phonons with their ground state (2 atoms, 7×7×7 k-mesh): 7 s on 4 vCPUs (Intel Xeon)."]}}